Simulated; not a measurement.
{"formula": "Mg3VO4", "space_group": "P2/c", "property": "lattice thermal conductivity", "of": {"temperature_K": 300}, "method": {"name": "the phonons' Boltzmann equation with three-phonon, four-phonon and isotope scattering but none by spins, and wave-like tunnelling between branches, on forces from r²SCAN+U", "program": "The DFT code, phono3py 4.13 and FourPhonon 1.3, with our own scripts for the force constants", "known_error": "In our test of r²SCAN near 300 K on 44 crystals that are bonded in three dimensions, it lay typically 13% above single crystals' measured values and 50% above polycrystals', and one in ten was off by a factor of 2. None of those was a metal or a magnet, or held hydrogen."}, "notes": ["The crystal is taken as perfectly ordered, and any mixing of its elements on one kind of site, as in a solid solution, would usually lower the conductivity, and greatly if their masses differ widely.", "The conductivity is a mean over directions, for the perfect lattice as it is at 0 K, whether or not that survives to this temperature.", "The force constants were fitted to the forces in 46 randomly displaced supercells, with Born charges found by perturbation theory with PBEsol+U, on the crystal as relaxed in that, with a U of 2.4 eV on V.", "The forces are those of the antiferromagnetic state that was calculated, at 0 K. Heat that the spins carry is left out, and so is their scattering of phonons. That scattering would lower the lattice's part, above all where the spins are disordered. In our test at 300 K, MnF₂, MnO and MnTe, and NiO and Fe₂O₃ with a U, came out at 0.7 to 1.4 times their measured conductivities, but Cr₂O₃ at 3.4 times.", "The strongest bonds set the cubic forces' share, which says little of a loosely held atom.", "The carriers' medians are weighted by the heat that each mode carries, and that of the free path needn't be the product of the other two. These medians follow whichever modes still carry the heat, so more scattering can raise them.", "Branches are counted from the lowest at each wavevector.", "The phonons' mesh has 567 wavevectors, and a listed mode's share of the heat is that of all its equivalent wavevectors together. The modes nearest Γ also stand for the longer waves that the mesh misses, so their shares, and those of the lowest frequencies, depend on the mesh.", "Tunnelling between branches is in the conductivity, and is left out of the shares of the heat and of the medians.", "The grains' walls are taken to scatter every phonon. The values by axis within one grain have the bulk crystal's tunnelling.", "This cell is nearly made up of copies of a smaller one, whose branches it folds together, so tunnelling's share isn't settled. In our test, on structures that a learned potential relaxed and with its forces, practically pure MgO, Si and AlN in cells of 16 to 64 atoms got 11 to 25% less conductivity than in their own cells, and up to 22% of it counted as tunnelling, against under 1%.", "An element's sites are numbered in the order in which the structure lists them.", "The heat capacity and the diffusivity too are the vibrations' alone.", "Wavevectors q are in the reciprocal axes of the conventional cell.", "The remaining notes are on the crystal's structure and ground state.", "In our tests on oxides, the gap in r²SCAN with a U missed measured ones by 0.5 eV on average, and was about as often too wide as too narrow.", "r²SCAN+U can choose the wrong magnetic order, or give one to a crystal that really has none."], "caution": "The crystal's structure or ground state is in some doubt; see the notes after the results.", "structure": {"cell": {"a": 5.203, "b": 5.996, "c": 5.162, "beta": 109.34}, "sites": [["Mg", "2e", 0, 0.1236, 0.25], ["Mg", "2e", 0, 0.626, 0.25], ["Mg", "2f", 0.5, 0.8769, 0.25], ["V", "2f", 0.5, 0.3792, 0.25], ["O", "4g", 0.2398, 0.3691, 0.5001], ["O", "4g", 0.2485, 0.1219, 0.9962]], "relaxed_in": "r²SCAN+U (U = 1 eV on V)", "starting_structure": "a calculated one from the Open Quantum Materials Database"}, "values": {"conductivity_W_per_m_K": 23, "conductivity_by_axis_W_per_m_K": {"a": 25, "b": 20, "c": 26}, "principal_conductivities_W_per_m_K": [20, 24, 26], "isotopically_pure_conductivity_W_per_m_K": 24, "conductivity_in_100_nm_grains_W_per_m_K": 14, "conductivity_by_axis_within_one_100_nm_grain_W_per_m_K": {"a": 14, "b": 13, "c": 15}, "frequency_below_which_heat_is_carried_in_100_nm_grains_cm-1": {"50%": 181, "90%": 347}, "percent_of_heat_by_the_lowest_three_branches_in_100_nm_grains": 60, "lattice_thermal_diffusivity_mm2_per_s": 7.1, "isochoric_heat_capacity_MJ_per_m3_K": 3.27, "heat_carriers": {"median_free_path_nm": 44, "median_speed_km_per_s": 5.1, "median_lifetime_ps": 8.4, "percent_of_heat_capacity_that_carries_half_the_heat": 1.3}, "frequency_below_which_heat_is_carried_cm-1": {"50%": 136, "90%": 317}, "percent_of_heat_by_frequency_cm-1": {"0 to 50": 11, "50 to 100": 26, "100 to 150": 18, "150 to 200": 17, "200 to 250": 10, "250 to 300": 5, "300 to 350": 7, "350 to 400": 2, "over 400": 3}, "percent_of_heat_by_branch": {"1": 24, "2": 27, "3": 23, "4": 3, "5": 3, "6": 1, "7 to 48": 18}, "modes_that_carry_the_most_heat": [{"branch": 1, "at": "q = (1/9, 0, −1/9)", "equivalent_wavevectors": 2, "frequency_cm-1": 48, "speed_km_per_s": 5.4, "lifetime_ps": 200, "percent_of_heat": 4.3}, {"branch": 2, "at": "q = (1/9, 0, −1/9)", "equivalent_wavevectors": 2, "frequency_cm-1": 48, "speed_km_per_s": 5.4, "lifetime_ps": 170, "percent_of_heat": 3.8}, {"branch": 3, "at": "q = (0, 0, 1/9)", "equivalent_wavevectors": 2, "frequency_cm-1": 68, "speed_km_per_s": 8.9, "lifetime_ps": 62, "percent_of_heat": 3.6}, {"branch": 3, "at": "q = (1/9, 0, 0)", "equivalent_wavevectors": 2, "frequency_cm-1": 69, "speed_km_per_s": 9.1, "lifetime_ps": 59, "percent_of_heat": 3.5}, {"branch": 2, "at": "q = (1/9, 0, 1/9)", "equivalent_wavevectors": 2, "frequency_cm-1": 69, "speed_km_per_s": 5.5, "lifetime_ps": 100, "percent_of_heat": 1.8}, {"branch": 3, "at": "q = (0, 1/7, 0)", "equivalent_wavevectors": 2, "frequency_cm-1": 72, "speed_km_per_s": 8.9, "lifetime_ps": 25, "percent_of_heat": 1.6}, {"branch": 3, "at": "q = (1/9, 1/7, −1/9)", "equivalent_wavevectors": 4, "frequency_cm-1": 106, "speed_km_per_s": 8.7, "lifetime_ps": 16, "percent_of_heat": 1.6}, {"branch": 1, "at": "q = (0, 1/7, 1/9)", "equivalent_wavevectors": 4, "frequency_cm-1": 60, "speed_km_per_s": 5.4, "lifetime_ps": 39, "percent_of_heat": 1.5}], "heat_capacity_weighted_anharmonic_linewidth_percent_of_frequency": 0.66, "cubic_forces_at_classical_thermal_displacements_percent_of_harmonic": 13, "four_phonon_percent_of_heat_carrying_phonons_scattering": 6, "tunnelling_percent_of_conductivity": null}, "ground_state": {"method": "r²SCAN+U", "program": "dft", "energy_above_hull_meV_per_atom": 4, "magnetic_order": "antiferromagnetic"}, "notes_on_the_results": {"notes": ["The direction of the lowest principal value lies along b.", "The conductivity would be 7% higher without four-phonon scattering, and unchanged in the relaxation-time approximation.", "Our own correction for the longest sound waves, which phono3py's mesh samples poorly, gives 12% of the conductivity.", "Tunnelling isn't calculated again for the mean values without four-phonon scattering, with one isotope of each element and in grains, but is held at 0.63 W/(m K).", "By the fitted force constants, the lowest optical mode at Γ is 223 cm⁻¹, moving the atoms mostly along c, with 76% of its kinetic energy on V, 14% on Mg (11% on Mg2) and 10% on O; and the lowest mode of the waves that double the cell, at q = (0, 1/2, 0), is 138 cm⁻¹, with 44% of its kinetic energy on V, 29% on Mg (22% on Mg2) and 27% on O (22% on O1).", "A separate calculation of its harmonic spectrum, by frozen waves, found no imaginary mode at its own wavevectors.", "The remaining notes are on the crystal's structure and ground state.", "The lowest calculated mixture of competing phases rests on the fitted energy of V, with which that metal's compounds are usually off by 0.1 eV for each of its atoms, and seldom by over 0.3. Alloys and other metal-rich compounds of V are left out in r²SCAN+U, and one of them might lower the mixture."]}, "run_times": {"this_property": ["Drawing of randomly displaced supercells: 3 s on 4 vCPUs (Intel Xeon).", "r²SCAN+U single point, 50 runs (spin-polarised): from 27 s (96 atoms, 6 k-points) to 1.7 min (160 atoms, 2×2×2 k-mesh) on 16 vCPUs, summing to 44 min.", "PBEsol+U single point (32 atoms, 36 k-points, spin-polarised): 21 s on 4 vCPUs (AMD EPYC).", "PBEsol+U single point (32 atoms, 144 k-points, spin-polarised): 12 s on 16 vCPUs (AMD EPYC).", "PBEsol+U relaxation (32 atoms, 36 k-points, spin-polarised, 5 steps): 15 s on 16 vCPUs (AMD EPYC).", "PBEsol+U single point with band energies, 2 runs (32 atoms, 144 k-points, spin-polarised): 16 s (bands at 5 k-points) and 36 s (bands at 78 k-points) on 16 vCPUs (AMD EPYC).", "PBEsol+U DFPT permittivity and Born charges with their ground state (32 atoms, 60 k-points, 120-point k-mesh for the field's response in a reduced basis, spin-polarised): 7.2 min on 16 vCPUs (AMD EPYC).", "phono3py and FourPhonon, phonon Boltzmann transport with three-phonon scattering and randomly sampled four-phonon processes, after a fit of force constants to given forces (16 atoms, 567 three-phonon q-points): 9.6 min on 16 vCPUs (AMD EPYC).", "Together these used 16 vCPU-hours."]}}